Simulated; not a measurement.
{"formula": "ZrNBr", "space_group": "R-3m", "property": "point defect", "of": {"defect": "O on Br's site"}, "method": {"name": "HSE06 supercell at one k-point, with the atoms held where r²SCAN+rVV10 left them after a search in PBEsol, and corrected for its size", "program": "VASP 6.6.1, with our DFT code for the band gap and the permittivities, and pydefect 0.10.1 for the correction"}, "notes": ["Charges from +1 to −1 were calculated, in a supercell of 48 atoms whose images lie 9.6 Å apart. There, at one mean-value k-point, away from Γ, VASP relaxed ten defect structures with PBEsol, and then, with r²SCAN+rVV10, the best at each charge that the defect held. A relaxation stops, often at its first step in the second functional, once it is predicted to gain under 4 meV more in the first or 8 meV in the second, and that gain is counted. One that runs out of steps may have up to 50 meV left. The size correction (after Kumagai and Oba) uses a static permittivity of 5.9 to 14.4 by axis.", "Only the nearest neighbours are listed, so longer bonds may be left out.", "The remaining notes are on the crystal's structure and ground state.", "The gap in r²SCAN+rVV10 is typically 20 to 30% too narrow, by our tests."], "caution": "Some of these results are doubtful; see the notes after them.", "structure": {"cell": {"a": 3.641, "c": 29.342}, "sites": [["Zr", "6c", 0, 0, 0.1224], ["N", "6c", 0, 0, 0.1961], ["Br", "6c", 0, 0, 0.3884]], "relaxed_in": "r²SCAN+rVV10", "starting_structure": "a calculated one from the Materials Project"}, "values": {"host_band_gap_eV": 2.37, "stable_charges": [1, -1], "further_charges_may_be_stable": true, "transition_levels": [{"charges": "+1/-1", "above_valence_band_eV": 0.23, "below_conduction_band_eV": 2.14}]}, "ground_state": {"method": "r²SCAN+rVV10", "program": "our DFT code", "energy_above_hull_meV_per_atom": 0, "magnetic_order": "none"}, "notes_on_the_results": {"notes": ["VASP then ran HSE06 on three of the defect's structures and on the perfect cell, with the atoms held. Those are the states that were stable in r²SCAN or might become so, and the hybrid hasn't tested any other charge. The valence-band top is the perfect cell's highest level, moved by r²SCAN's step from its k-point to the true top, and the gap of 2.4 eV is HSE06's by our DFT code.", "As the Fermi level rises through the gap, the defect's charge goes from +1 to −1. (+1/−1) lies 0.23 eV above the valence-band top and 2.14 eV below the conduction-band bottom. It takes more than one electron at once (negative U), and there the charge 0 lies 0.11 eV higher by a hydrogen-like estimate.", "Counting from the valence-band top, the study from r²SCAN+rVV10's energies, in the same gap, has (+1/0) at 0.06 eV; (0/−1) shallow, about 0.12 eV from the valence-band top by a hydrogen-like model.", "At a charge of −1, it has 3 Zr at 2.15 Å and 3 N at 2.64 Å, where Br had 3 Zr at 2.89 Å and 3 N at 3.20 Å, and lies 1.0 Å off the site. At a charge of +1, it has 3 N at 1.53 to 3.07 Å and 2 Zr at 2.11 Å, where Br had 3 Zr at 2.89 Å and 3 N at 3.20 Å (of which 1 Zr is now 3.32 Å away), and lies 1.6 Å off the site.", "In HSE06 some of the charge is in a band at a charge of 0, so that state is left out.", "A charge of 0 came out stable in r²SCAN, and here its energy is only an estimate, so the level that skips it may be false."], "on_the_method": {"known_error": "Only two deep acceptors' levels were checked, which were 0.06 and 0.13 eV deeper than measured."}}, "run_times": {"this_property": ["Our DFT code, r²SCAN single point, 2 runs (6 atoms): 6 s (100 k-points) and 9 s (432 k-points) on 4 vCPUs (AMD EPYC).", "Our DFT code, r²SCAN single point with band energies, 2 runs (6 atoms, 100 k-points): 7 s (bands at 33 k-points) and 8 s (bands at 81 k-points) on 4 vCPUs (AMD EPYC).", "Our DFT code, HSE06 single point with band energies (6 atoms, 100 k-points, bands at 1 k-point): 21 s on 16 vCPUs (AMD EPYC).", "Our DFT code, r²SCAN single point with band energies (6 atoms, 169 k-points, bands at 4 k-points): 6 s on 4 vCPUs (AMD EPYC).", "Our DFT code, r²SCAN DFPT Γ-point phonons, permittivity and Born charges with their ground state (6 atoms, 169 k-points, further k-points of its own for the field's response): 14 s on 16 vCPUs (AMD EPYC).", "pydefect, finite-size charge corrections, 11 runs: 2 to 3 s each on 4 vCPUs (AMD EPYC), summing to 24 s.", "Its runs, timed or not, include those on the perfect crystal, and the semilocal search for the defect's structures."]}}